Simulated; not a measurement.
{"material": "amorphous SiO₂/largely crystalline HfO₂ with an oxide layer of 50% Al and 50% Ho, at 10.9×10¹⁴ cations/cm²", "family": "thinner and thicker dipole layers between amorphous silica and largely crystalline hafnia", "design": {"dopant": "Al", "codopant": "Ho", "share": 50, "cations": 12}, "added_cations_1e14_per_cm2": {"Al": 5.44, "Ho": 5.44}, "method": "Learned potentials made this structure. NEP89 quenched the two films, and PET-MAD relaxed them, and then, with every mass set to 25 u, melted the middle of the stack at 5000 K, held it at 3200 K for 4.5 ps, cooled it to 1400 K in 9 ps and then to 100 K, and relaxed it. r²SCAN in our DFT code at 500 eV (PAW, Γ point, dipole correction) then relaxed it for up to 12 steps, towards 0.12 eV/Å. Atoms tagged 0 stayed where the potentials put them, and those tagged 2 moved as one body. The undoped stacks' and crystalline oxides' values were calculated beforehand in our DFT code, with the same PAW files. A threshold shift is the vacuum step of a blank, which is the same stack with a layer of HfO₂, less this stack's. The learned potential is poor for open 4f shells, so it melted Y in place of Ho, and only the DFT relaxation tells the two apart. There Ho is trivalent, with its 4f electrons held in the core, so their levels are left out of the gap. The blank's layer has as many cations as this one. What HSE06 adds to the blank is taken from a blank with eight. No cell was tested for whether bonds still join the silica to the hafnia.", "check_against_measurements": "At this dose the method failed its check. With La, Al and Y, mean shifts from the blank were 0.37 V off, where predicting no shift gives 0.29, though the three came out in the measured order. From the stack with no layer, which wasn't the check's zero, they were 0.20 V off. The measured values were interpolated or scaled from other doses, and the other elements and quantities are unchecked at this one. Measured with Al alone, in other stacks: +40 mV for each 10¹⁴/cm² (Suarez-Segovia et al., IEEE Electron Device Letters), and +0.12 V for 0.56 nm of its oxide (Zheng et al., IEEE Transactions on Electron Devices, 2022). No measured shift was compared for Ho.", "limits": "There is no silicon channel, gate metal or fixed charge, and the layer was put at the interface by hand. The potentials have no explicit long-range electrostatics. PET-MAD's energies favour large dipoles more than r²SCAN's do, so it probably exaggerates differences between layers. The slab's free faces can set its gap. The melt's height is fixed by an assumed volume for each oxide, which the added thickness mostly repeats.", "note": "This is one small glass. Its step scatters from glass to glass by 0.6 to 1.2 V, depending on the layer, so only the mean of many is a prediction. A state's shares are as our DFT code divides it among the atoms, and another division would give other shares.", "caution": "Some of these results are doubtful; see the notes after them.", "zero_of_the_shifts": "The blank only adds HfO₂ to HfO₂, which should shift nothing, yet its vacuum step lies 0.41 ± 0.05 V from that of the stack with no layer, for an unknown cause. So the zero of these shifts is unsure by about that much, and those from the blank were mostly more negative than the measured ones. This layer's mean shift is negative from the blank and positive from the stack with no layer, so the calculation doesn't show which way it moves a threshold.", "threshold_shift_of_all_cells_V": {"mean": -0.282, "standard_error": 0.087, "cells": 128, "mean_from_the_stack_with_no_layer": 0.128}, "r2SCAN": {"vacuum_step_hafnia_less_silica_eV": -0.623, "slab_gap_eV": 4.436, "highest_filled_state_shares": {"Si": 0.0, "O": 0.95, "Hf": 0.04, "Ho": 0.0, "Al": 0.0}, "lowest_empty_state_shares": {"Si": 0.04, "O": 0.57, "Hf": 0.22, "Ho": 0.14, "Al": 0.03}, "threshold_shift_V": -1.101, "largest_force_left_eV_per_angstrom": 0.102, "dopants": {"Al": {"effective_coordination_number": 3.97, "oxygen_bond_angstrom": 1.77, "share_of_its_oxygens_on_Si": 0.42, "share_of_its_oxygens_on_Hf": 0.37}, "Ho": {"effective_coordination_number": 5.8, "oxygen_bond_angstrom": 2.255, "share_of_its_oxygens_on_Si": 0.3, "share_of_its_oxygens_on_Hf": 0.43}}, "Si_O_Si_bridges": 43, "oxygens_on_one_Si": 10, "O_O_bonds": 0}, "structure_from_the_learned_potentials": {"cell_angstrom": [10.5, 10.5, 30.0], "elements": "Si Si O O Si O O Si O Si Si Si O O O O Si Si O O O O Si O O O O O Si O Si O O O O O Si O Si O Si O O O O O O O O O Si O Si Si Si Si O Si O O O O O Si Si O O O O O O Si O O O O O O Hf O O O O O Hf O O Hf O Hf O O Hf O O O Hf Hf O Hf Hf O O Hf O O O O Hf Hf O Hf Hf Hf O O O O Hf O O O O O O O Hf O Hf Hf O O Hf O O O O Hf Hf Hf O Hf O O O O Ho Ho O O Al Al Al O Al O O O O O O O Ho O O Ho O O Al Ho Al O O Ho", "tags": "100111101110010111010010101001011010100111000111111010001110000100111010112212212112222221111121121222211212222121211112221111112122212121211122111111111111111111111111111111", "positions_angstrom": [[6.431, 3.39, 13.504], [10.06, 7.42, 6.416], [2.42, 7.739, 7.554], [3.459, 8.083, 9.993], [8.941, 9.108, 13.995], [0.692, 3.388, 9.639], [6.46, 5.529, 10.268], [6.4, 3.985, 6.962], [5.763, 10.229, 10.784], [2.55, 1.364, 12.235], [8.427, 2.31, 11.49], [7.18, 6.887, 6.109], [9.618, 8.591, 7.467], [4.167, 1.186, 12.176], [2.889, 2.609, 8.478], [0.361, 9.644, 9.979], [0.708, 3.39, 11.258], [7.762, 4.792, 9.648], [6.654, 5.325, 6.019], [0.489, 4.932, 11.662], [2.307, 5.9, 5.758], [6.117, 7.909, 5.379], [5.189, 5.018, 11.099], [0.992, 3.598, 6.952], [4.183, 4.246, 10.112], [8.722, 7.001, 5.55], [0.038, 7.428, 11.121], [6.251, 1.048, 8.526], [8.091, 9.01, 7.832], [5.418, 4.019, 12.39], [3.432, 8.661, 8.404], [2.092, 0.846, 10.743], [2.218, 0.916, 13.785], [0.709, 1.144, 8.4], [7.936, 3.518, 10.592], [4.889, 4.062, 7.532], [9.823, 6.025, 11.3], [2.571, 5.163, 8.233], [4.986, 8.916, 6.004], [1.33, 9.433, 12.39], [1.514, 0.13, 9.4], [9.259, 9.317, 12.387], [0.806, 8.001, 5.512], [0.138, 6.085, 7.176], [6.625, 2.439, 6.381], [5.977, 10.35, 13.534], [8.031, 1.013, 10.661], [5.954, 2.459, 14.757], [10.004, 2.418, 11.796], [9.072, 5.698, 9.876], [3.564, 7.671, 11.592], [2.778, 10.134, 8.397], [0.109, 9.004, 11.481], [1.266, 2.675, 8.287], [3.678, 4.028, 8.598], [6.469, 0.862, 6.901], [4.548, 6.354, 11.724], [5.062, 10.345, 12.223], [7.063, 4.687, 14.254], [7.447, 4.266, 8.161], [7.717, 10.283, 6.845], [4.834, 8.659, 7.61], [3.55, 8.438, 5.317], [6.922, 0.232, 9.8], [1.484, 5.181, 7.007], [7.299, 7.582, 7.595], [2.049, 2.942, 12.084], [7.752, 9.434, 9.325], [8.342, 10.44, 14.66], [5.354, 0.035, 5.976], [4.228, 8.938, 12.426], [2.321, 7.546, 5.939], [2.382, 9.719, 19.049], [3.404, 4.598, 17.412], [3.618, 4.464, 24.632], [6.063, 7.958, 24.68], [7.758, 7.926, 20.945], [6.382, 6.206, 22.867], [7.499, 0.958, 23.147], [10.278, 2.388, 18.65], [3.662, 6.203, 22.671], [10.261, 7.94, 20.951], [10.234, 4.482, 20.394], [8.916, 9.706, 22.67], [7.5, 4.457, 23.153], [8.87, 7.959, 24.628], [3.616, 0.959, 24.622], [2.251, 7.955, 23.149], [6.058, 0.954, 24.672], [4.526, 3.225, 16.7], [5.032, 1.011, 20.82], [3.226, 3.419, 15.0], [9.006, 9.693, 20.553], [5.05, 4.378, 20.704], [8.864, 0.96, 24.624], [3.646, 9.049, 15.984], [1.146, 8.096, 19.536], [10.164, 6.206, 24.256], [6.011, 0.054, 16.171], [2.251, 4.458, 23.154], [4.916, 9.704, 24.251], [6.381, 2.708, 22.865], [1.136, 9.707, 22.869], [6.454, 4.444, 19.25], [2.397, 2.528, 19.096], [6.062, 4.453, 24.683], [7.611, 2.685, 19.121], [8.91, 2.712, 22.671], [4.913, 6.205, 24.259], [2.248, 0.958, 23.152], [3.661, 2.714, 22.673], [9.126, 6.208, 20.497], [7.503, 7.956, 23.153], [3.798, 2.727, 20.522], [1.132, 6.206, 22.862], [7.735, 0.931, 21.002], [2.539, 7.994, 21.066], [7.721, 6.16, 18.997], [9.13, 2.752, 20.477], [8.868, 4.464, 24.629], [3.664, 9.704, 22.667], [1.131, 2.707, 22.862], [2.466, 0.917, 21.021], [5.01, 8.102, 20.468], [2.568, 4.539, 20.928], [10.25, 1.011, 20.818], [1.117, 0.925, 19.357], [7.511, 9.722, 19.092], [10.163, 9.706, 24.258], [3.855, 6.216, 20.544], [0.813, 7.954, 24.679], [0.807, 0.958, 24.681], [4.913, 2.707, 24.258], [4.897, 10.196, 18.649], [0.811, 4.454, 24.679], [7.758, 4.483, 20.978], [3.62, 7.957, 24.621], [3.834, 9.789, 20.494], [10.162, 2.707, 24.256], [6.502, 7.855, 19.088], [5.172, 6.133, 18.958], [6.426, 0.985, 19.377], [6.387, 9.705, 22.859], [8.91, 6.208, 22.671], [7.546, 2.39, 12.859], [6.284, 4.324, 17.045], [10.468, 6.516, 16.461], [3.927, 6.738, 17.071], [10.437, 6.681, 18.675], [2.474, 7.158, 12.686], [4.421, 10.355, 16.933], [6.818, 0.815, 14.816], [10.191, 2.797, 16.848], [10.227, 8.452, 14.801], [8.076, 6.186, 14.031], [3.605, 1.364, 16.515], [2.544, 6.609, 18.947], [0.342, 4.465, 16.93], [8.607, 2.897, 16.15], [7.721, 7.92, 14.102], [5.107, 2.637, 18.72], [8.8, 5.927, 12.521], [1.925, 8.767, 14.312], [4.684, 6.483, 14.97], [8.603, 5.839, 15.676], [3.081, 5.456, 14.058], [1.947, 6.717, 15.496], [5.918, 7.884, 17.174], [2.339, 1.879, 15.297], [1.403, 4.494, 18.84], [7.691, 4.323, 15.992], [10.388, 9.687, 19.02], [0.884, 1.74, 16.186], [5.743, 8.466, 15.078]]}, "structure_after_r2SCAN": {"cell_angstrom": [10.5, 10.5, 30.0], "elements": "Si Si O O Si O O Si O Si Si Si O O O O Si Si O O O O Si O O O O O Si O Si O O O O O Si O Si O Si O O O O O O O O O Si O Si Si Si Si O Si O O O O O Si Si O O O O O O Si O O O O O O Hf O O O O O Hf O O Hf O Hf O O Hf O O O Hf Hf O Hf Hf O O Hf O O O O Hf Hf O Hf Hf Hf O O O O Hf O O O O O O O Hf O Hf Hf O O Hf O O O O Hf Hf Hf O Hf O O O O Ho Ho O O Al Al Al O Al O O O O O O O Ho O O Ho O O Al Ho Al O O Ho", "tags": "100111101110010111010010101001011010100111000111111010001110000100111010112212212112222221111121121222211212222121211112221111112122212121211122111111111111111111111111111111", "positions_angstrom": [[6.46, 3.65, 13.351], [10.06, 7.42, 6.416], [2.42, 7.739, 7.554], [3.422, 8.148, 9.991], [9.084, 9.365, 13.715], [0.657, 3.422, 9.598], [6.498, 5.611, 10.145], [6.4, 3.985, 6.962], [5.624, 10.142, 10.591], [2.527, 1.466, 12.119], [8.412, 2.34, 11.472], [7.18, 6.887, 6.109], [9.618, 8.591, 7.467], [4.135, 1.285, 11.998], [2.889, 2.609, 8.478], [0.412, 9.593, 9.8], [0.64, 3.395, 11.213], [7.802, 4.842, 9.604], [6.654, 5.325, 6.019], [0.301, 4.895, 11.656], [2.307, 5.9, 5.758], [6.117, 7.909, 5.379], [5.206, 5.186, 10.99], [0.992, 3.598, 6.952], [4.165, 4.365, 10.082], [8.722, 7.001, 5.55], [0.265, 7.373, 10.926], [6.251, 1.048, 8.526], [8.091, 9.01, 7.832], [5.469, 4.128, 12.202], [3.432, 8.661, 8.404], [2.015, 0.934, 10.67], [2.218, 0.973, 13.669], [0.709, 1.144, 8.4], [8.024, 3.621, 10.621], [4.889, 4.062, 7.532], [9.849, 6.096, 11.112], [2.571, 5.163, 8.233], [4.986, 8.916, 6.004], [1.568, 9.376, 12.107], [1.534, 0.138, 9.347], [9.448, 9.374, 12.115], [0.806, 8.001, 5.512], [0.138, 6.085, 7.176], [6.625, 2.439, 6.381], [6.105, 10.606, 13.197], [7.841, 1.065, 10.724], [5.98, 2.79, 14.634], [9.996, 2.333, 11.724], [9.121, 5.749, 9.688], [3.56, 7.748, 11.594], [2.778, 10.134, 8.397], [0.284, 8.948, 11.284], [1.266, 2.675, 8.287], [3.678, 4.028, 8.598], [6.469, 0.862, 6.901], [4.691, 6.569, 11.583], [5.022, 10.448, 12.043], [7.154, 4.969, 13.957], [7.447, 4.266, 8.161], [7.717, 10.283, 6.845], [4.834, 8.659, 7.61], [3.55, 8.438, 5.317], [6.88, 0.209, 9.777], [1.484, 5.181, 7.007], [7.299, 7.582, 7.595], [2.003, 3.017, 12.008], [7.793, 9.464, 9.326], [8.554, 10.784, 14.216], [5.354, 0.035, 5.976], [4.223, 9.057, 12.452], [2.321, 7.546, 5.939], [2.623, 10.245, 18.5], [3.61, 5.155, 16.677], [3.794, 5.037, 24.12], [6.24, 8.531, 24.168], [7.946, 8.494, 20.444], [6.559, 6.779, 22.356], [7.676, 1.532, 22.635], [10.49, 3.102, 18.228], [3.839, 6.776, 22.159], [10.458, 8.53, 20.431], [10.423, 5.062, 19.964], [9.093, 10.279, 22.159], [7.677, 5.03, 22.642], [9.047, 8.532, 24.116], [3.793, 1.532, 24.111], [2.428, 8.528, 22.637], [6.235, 1.527, 24.16], [4.681, 3.571, 16.342], [5.224, 1.537, 20.354], [3.263, 3.538, 14.674], [9.257, 10.271, 20.032], [5.222, 4.899, 20.225], [9.041, 1.534, 24.112], [3.833, 9.441, 15.631], [1.354, 8.639, 19.025], [10.341, 6.779, 23.744], [6.242, 0.384, 15.758], [2.428, 5.031, 22.642], [5.093, 10.277, 23.739], [6.558, 3.282, 22.353], [1.313, 10.28, 22.357], [6.649, 5.013, 18.796], [2.624, 3.135, 18.52], [6.238, 5.026, 24.171], [7.807, 3.235, 18.651], [9.087, 3.285, 22.159], [5.09, 6.778, 23.747], [2.425, 1.531, 22.64], [3.838, 3.287, 22.161], [9.301, 6.782, 20.012], [7.68, 8.529, 22.641], [3.963, 3.249, 20.026], [1.309, 6.779, 22.35], [7.946, 1.496, 20.516], [2.704, 8.577, 20.557], [7.904, 6.729, 18.5], [9.331, 3.317, 19.998], [9.045, 5.037, 24.117], [3.841, 10.277, 22.155], [1.308, 3.28, 22.35], [2.641, 1.486, 20.449], [5.18, 8.61, 20.042], [2.736, 5.061, 20.427], [10.457, 1.56, 20.202], [1.332, 1.494, 18.688], [7.771, 10.285, 18.602], [10.34, 10.279, 23.746], [4.044, 6.73, 20.081], [0.99, 8.527, 24.167], [0.984, 1.531, 24.169], [5.09, 3.28, 23.746], [5.212, 10.568, 18.268], [0.988, 5.027, 24.167], [7.941, 5.064, 20.48], [3.797, 8.53, 24.11], [4.014, 10.326, 20.018], [10.339, 3.28, 23.744], [6.669, 8.459, 18.654], [5.362, 6.662, 18.516], [6.646, 1.519, 18.94], [6.564, 10.278, 22.348], [9.087, 6.782, 22.159], [7.562, 2.505, 12.875], [6.454, 4.717, 16.667], [10.492, 7.003, 16.128], [4.106, 7.296, 16.742], [10.626, 7.141, 18.266], [2.541, 7.141, 12.695], [4.702, 10.682, 16.569], [7.017, 1.136, 14.394], [10.428, 3.278, 16.436], [10.358, 8.755, 14.556], [8.098, 6.503, 13.748], [3.814, 1.658, 16.277], [2.721, 7.068, 18.525], [0.634, 4.924, 16.333], [8.858, 3.258, 15.718], [7.83, 8.242, 13.868], [5.278, 3.107, 18.297], [8.729, 6.283, 12.211], [2.109, 9.017, 14.128], [4.728, 6.866, 14.663], [8.719, 6.148, 15.337], [2.972, 5.678, 14.343], [2.035, 7.279, 15.5], [6.093, 8.371, 16.743], [2.49, 2.02, 15.127], [1.528, 5.047, 18.415], [7.86, 4.634, 15.654], [10.616, 10.218, 18.464], [1.105, 1.989, 16.185], [5.818, 8.787, 14.651]]}, "notes_on_the_results": {"known_limit": "Where our DFT code holds a lanthanide's 4f shell in the core, it uses pslibrary's PAW files with an added f projector. That projector was set by agreement with VASP, so a repeat in VASP isn't wholly independent. "}, "run_times": ["melt and quench of 2 cells with the learned potential PET-MAD, 64 runs (174 atoms): 2,247 to 5,195 s each on 4 vCPUs (AMD EPYC, Intel Xeon).", "r²SCAN relaxation in our DFT code, 128 runs (174 atoms): 154 to 872 s each on 16 vCPUs (AMD EPYC, Intel Xeon).", "HSE06 single point in our DFT code, 4 runs (174 atoms): 819 to 1,365 s each on 16 vCPUs (AMD EPYC, Intel Xeon)."]}